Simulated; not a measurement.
{"formula": "Co2B2O5", "space_group": "P-1", "property": "magnetic ground state among collinear orders", "method": {"name": "r²SCAN+U (U = 2.3 eV on Co)", "program": "dft", "known_error": "On oxides and halides with a U in our tests, it told rightly whether a magnet has a net moment or is an antiferromagnet in 158 of 184, missed measured ordered moments by 0.3 μB on average, and gave an order to 10 of 11 that really have none."}, "notes": ["The moments are spins alone, and a site's is that within a sphere whose radius is about 0.4 of its atom's shortest bond.", "A label such as Co1 counts that element's sites, in the structure's order.", "In our tests on oxides, the gap in r²SCAN with a U missed measured ones by 0.5 eV on average, and was about as often too wide as too narrow."], "caution": "Some of these results are doubtful; see the notes after them.", "values": {"magnetic_order": "antiferromagnetic", "kind_of_order_is_decided_in_this_method": true, "net_moment_μB_per_formula_unit": 0.0, "site_moments_μB": {"Co1": [2.58, -2.58], "Co2": [2.62, -2.62], "O2": [0.07, -0.07], "O3": [0.06, -0.06], "O4": [0.04, -0.04], "O5": [0.06, -0.06]}, "list_of_orders": [{"order": "the ground state's order (spins opposed in none of the Co2–Co2 pairs at 3.13 Å, none of the Co1–Co2 pairs at 3.20 Å, all of the Co1–Co1 pairs at 4.11 Å and none at 4.40 Å)", "energy_meV_per_magnetic_atom": -4.2}, {"order": "spins opposed in none of the Co2–Co2 pairs at 3.13 Å, none of the Co1–Co2 pairs at 3.20 Å, all of the Co1–Co1 pairs at 4.11 Å and all at 4.40 Å", "energy_meV_per_magnetic_atom": -2.6}, {"order": "spins opposed in all of the Co2–Co2 pairs at 3.13 Å, none of the Co1–Co2 pairs at 3.20 Å, all of the Co1–Co1 pairs at 4.11 Å and none at 4.40 Å", "energy_meV_per_magnetic_atom": -2.5}, {"order": "parallel spins", "energy_meV_per_magnetic_atom": 0}]}, "structure": {"cell": {"a": 3.174, "b": 6.168, "c": 9.254, "alpha": 104.41, "beta": 90.57, "gamma": 92.02}, "sites": [["Co", "2i", 0.2286, 0.2174, 0.3594], ["Co", "2i", 0.2631, 0.6279, 0.8996], ["B", "2i", 0.1653, 0.1176, 0.8296], ["B", "2i", 0.1995, 0.6823, 0.354], ["O", "2i", 0.0617, 0.8618, 0.2992], ["O", "2i", 0.2419, 0.4782, 0.2558], ["O", "2i", 0.2383, 0.3011, 0.945], ["O", "2i", 0.2709, 0.7209, 0.5018], ["O", "2i", 0.2832, 0.9057, 0.8174]], "relaxed_in": "r²SCAN+U (U = 2.3 eV on Co)", "starting_structure": "a measured one from the Crystallography Open Database"}, "measured": ["The measured magnetic order is antiferromagnetic, down to 4.2 K, by magnetisation and heat capacity, on a single crystal (Kazak et al., JETP Letters, 2021).", "A real order can be non-collinear, or repeat over a longer distance than any of the few arrangements that are calculated."], "ground_state": {"method": "r²SCAN+U", "program": "dft", "energy_above_hull_meV_per_atom": 24}, "notes_on_the_results": {"notes": ["By their coarse meshes of k-points, the list's energies can be several meV off.", "Spins are parallel out to 3.22 Å, and opposed in all of the Co1–Co1 pairs at 4.11 Å and in none at 4.40 Å. The spins form alternating (011) layers, 4.5 Å apart.", "This is the lowest state found from 35 collinear starts. The list's distances and energies, per Co, are from rougher runs with fewer k-points, on the structure relaxed from parallel spins. With the full k-points, and relaxed only where that promised a gain, this state lies 4.2 meV per Co below parallel spins. The list leaves out further states, from −1.9 up.", "The electrons with a U may settle in several states, and this is the lowest that a search found in this cell."]}}